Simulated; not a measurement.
{"formula": "BSb", "space_group": "F-43m", "property": "the gap in a hybrid made for molecules, with unscreened exchange at long range", "method": {"name": "a long-range corrected hybrid, starting from the crystal as relaxed in r²SCAN", "program": "dft", "settings": {"hybrid": "CAM-B3LYP"}, "run_in": "CAM-B3LYP", "as_run": ["The DFT code calculated the crystal as relaxed in r²SCAN, with no atom moved, in CAM-B3LYP, which has 19% exact exchange at short range and 65% at long range, with parameters fitted to molecules."], "in_general": "CAM-B3LYP (Yanai et al., 2004) and LC-ωPBE (Vydrov and Scuseria, 2006) lack a crystal's screening. Spin–orbit coupling and zero-point motion are left out. Allowing for those, in our tests CAM-B3LYP's gaps were 1 to 3 eV too wide in semiconductors and main-group oxides, and LC-ωPBE's 4 to 5, reaching 5 and 7 with partly filled d shells. CAM-B3LYP was within about 1 eV in alkali halides and alkaline-earth fluorides. The DFT code gives the levels and the moments. Our own scripts find the band edges, taking levels between the k-mesh's points from a like hybrid of shorter range."}, "notes": ["The DFT code calculated the crystal as relaxed in r²SCAN, with no atom moved, in CAM-B3LYP, which has 19% exact exchange at short range and 65% at long range, with parameters fitted to molecules."], "structure": {"cell": {"a": 5.248}, "sites": [["B", "4a", 0, 0, 0], ["Sb", "4c", 0.25, 0.25, 0.25]], "relaxed_in": "r²SCAN", "starting_structure": "a calculated one from the Materials Project"}, "values": {"band_gap_by_CAM-B3LYP_in_eV": 3.87}, "notes_on_the_results": {"notes": ["Band gap (CAM-B3LYP): 3.87 eV, indirect, from Γ to X. The least direct gap is 6.15 eV, at Γ. r²SCAN's own gap is 0.86 eV, and its least direct gap is 2.85 eV."]}, "run_times": {"this_calculation": ["CAM-B3LYP single point (2 atoms, 432 k-points): 7 s on 16 vCPUs (Intel Xeon).", "The DFT code, double-range-separated hybrid single point with band energies, 2 runs (2 atoms, 432 k-points, bands at 1 k-point): 26 to 30 s each on 16 vCPUs (Intel Xeon).", "Together these used 17 vCPU-minutes."]}}